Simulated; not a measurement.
{"formula": "NaYbS2", "space_group": "R-3m", "property": "the band gap in LAK, TASK, mTASK or HLE17, semilocal stand-ins for a hybrid", "method": {"name": "a meta-GGA made for gaps, starting from the crystal as relaxed in r²SCAN", "program": "VASP 6.6.1", "settings": {"functional": "LAK"}, "run_in": "LAK", "in_general": "Each meta-GGA is self-consistent on the ground state's structure and magnetic order, without spin–orbit coupling. Against measured gaps, our mean signed errors for s–p semiconductors and for insulators over 4.5 eV were: TASK +0.1 and −0.5 eV, mTASK +0.4 and +0.5, LAK −0.2 and −2.4, HLE17 −0.3 and −1.7, and r²SCAN −0.6 and −2.5. All were low for oxides with empty d shells, and TASK averaged −0.7 in oxides and fluorides. VASP gives the levels, and our own scripts find the band edges. Any check in GPAW calls Libxc through a wrapper of our own for LAK and HLE17, and makes some of its PAW files afresh.", "caveats": ["In an insulator, potentials of this kind put the f levels of Yb too near the Fermi level. So a real gap that involves them usually comes out too small, and is often missing where the shell holds electrons.", "The ground state's runs didn't search the filling of the open d or f shell, so a state of lower energy, perhaps with a gap, may have been missed."]}, "notes": ["In an insulator, potentials of this kind put the f levels of Yb too near the Fermi level. So a real gap that involves them usually comes out too small, and is often missing where the shell holds electrons."], "values": {"band_gap_in_LAK_in_eV": 0.1, "excess_of_the_least_direct_gap_over_the_band_gap_in_LAK_in_eV": 0.01}, "structure": {"cell": {"a": 3.95, "c": 19.53}, "sites": [["Na", "3a", 0, 0, 0], ["Yb", "3b", 0, 0, 0.5], ["S", "6c", 0, 0, 0.2415]], "relaxed_in": "r²SCAN", "starting_structure": "a measured one from the Crystallography Open Database"}, "notes_on_the_results": {"notes": ["Band gap in LAK, by VASP, on the structure and in the magnetic order that r²SCAN gave: 0.10 eV, indirect. The least direct gap is 0.11 eV. That is in the zone of the magnetic cell, which is 4 times as large as the crystal's primitive cell and folds its bands.", "Band gap in r²SCAN itself, by our DFT code in the ground state: none, as the valence and conduction bands overlap, by at least 0.08 eV.", "Moments within atomic spheres in LAK: Yb 0.83 μB (r²SCAN has 0.76)."]}, "run_times": {"this_calculation": ["VASP, LAK ground state and band-edge search, including its r²SCAN start (16 atoms, 60 k-points, spin-polarised): 71 min on 16 vCPUs (Intel Xeon)."]}}